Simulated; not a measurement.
{"formula": "Ba3AuIn3Ge2", "space_group": "P-62m", "property": "orbital make-up of the electronic states", "method": {"name": "r²SCAN, with Löwdin's projections of the states", "program": "our DFT code", "known_error": "In our tests on 61 crystals, our DFT code and VASP agreed within 0.05 eV on a centre and 1 point on a share nine times in ten, but another choice of orbitals often changes a share by 10 to 60% of itself, and typically moves a centre by 0.1 eV, or by 0.3 for an early metal's d and 0.7 for a metal's p."}, "notes": ["Our DFT code projects the states on free atoms' orbitals, made orthogonal by Löwdin's method, and our own script averages over energy, so counts and shares are approximate.", "A shell's centre is the mean energy of the middle 80% of its filled states, over all its element's atoms, and its marks are the means around their 10% and 90% points. Its count includes its share of the bonds, so a formally empty shell has one too.", "Energies are from the Fermi level, and states are counted down to −12 eV, or −17 for Ba 5p, In 5s, In 5p, Ge 4s and Ge 4p. A shell may have gaps between its marks, so its centre is a mean and needn't be a level. Weight in a distant band can pull a mark far out, and the centre too.", "Densities of states are of both spins, and are converged to about 5%, except beside narrow peaks and in dips. Those at the Fermi level are averaged over about 0.1 eV, so beside a steep edge they take in its tail.", "The rest of the states lies in shells that aren't named, such as most elements' outer s, or in no orbital, as between the atoms. Most metals' empty p shells aren't projected on, so their neighbours' counts and shares take in part of that weight.", "The empty d shell of Ba is projected on for the shares, and not for the counts.", "The d shell of Ba is wide enough to take in part of the neighbours' states, so its weight at the Fermi level can be too high.", "These states are calculated without spin–orbit coupling, which would split Au 5d, Ba 5p and In 5p."], "structure": {"cell": {"a": 7.885, "c": 4.893}, "sites": [["Ba", "3f", 0.418, 0, 0], ["Au", "1a", 0, 0, 0], ["In", "3g", 0.761, 0, 0.5], ["Ge", "2d", "1/3", "2/3", 0.5]], "relaxed_in": "r²SCAN", "starting_structure": "a calculated one from the Alexandria database"}, "values": {"filled_shells": {"Ba 5p": {"electrons_per_atom": 6.0, "centre_eV": -13.44, "lower_mark_eV": -13.7, "upper_mark_eV": -12.7}, "Au 5d": {"electrons_per_atom": 9.7, "centre_eV": -4.37, "lower_mark_eV": -5.1, "upper_mark_eV": -3.7}, "In 5s": {"electrons_per_atom": 1.4, "centre_eV": -5.06, "lower_mark_eV": -7.7, "upper_mark_eV": -1.8}, "In 5p": {"electrons_per_atom": 2.2, "centre_eV": -2.46, "lower_mark_eV": -8.3, "upper_mark_eV": -0.3}, "Ge 4s": {"electrons_per_atom": 1.6, "centre_eV": -7.65, "lower_mark_eV": -8.7, "upper_mark_eV": -4.5}, "Ge 4p": {"electrons_per_atom": 3.5, "centre_eV": -1.42, "lower_mark_eV": -5.2, "upper_mark_eV": -0.3}}, "states_at_the_fermi_level_per_eV_per_atom": 0.34, "mean_states_per_eV_per_atom_in_ranges_from_the_fermi_level": {"−1.5 to 0 eV": 0.66, "−0.3 to 0 eV": 0.61, "0 to 0.3 eV": 0.2, "0 to 1.5 eV": 0.37}, "shares_at_the_fermi_level_percent": {"In 5p": 30, "Ba 5d": 27, "Ge 4p": 25, "In 5s": 7, "Au 5d": 2, "Ge 4s": 1, "the rest": 6}, "states_at_the_fermi_level_per_eV_per_atom_of_its_element": {"Ba 5d": 0.28, "Au 5d": 0.07, "In 5s": 0.074, "In 5p": 0.31, "Ge 4s": 0.019, "Ge 4p": 0.39}}, "ground_state": {"method": "r²SCAN", "program": "our DFT code", "energy_above_hull_meV_per_atom": 95, "magnetic_order": "none"}, "notes_on_the_results": {"notes": ["Within 1.5 eV of the Fermi level the density of states, per eV and atom and averaged over about 0.1 eV, is highest (0.93) at −0.75 eV. It stays above half of that from −1.93 to −0.08 eV, which reaches beyond those 1.5 eV. Within 1.5 eV of the Fermi level it is lowest (0.15) at +0.35 eV."]}, "run_times": {"this_property": ["Our DFT code, r²SCAN single point with density of states, 2 runs (9 atoms, 175 k-points, 1,400-point k-mesh for the density of states): 23 to 26 s each on 16 vCPUs (AMD EPYC).", "Of these, the runs added for the analysis of the shells (methods run: r²SCAN) used 6.9 vCPU-minutes.", "Of these, the runs added for the analysis of the Fermi level (methods run: r²SCAN) used 6.1 vCPU-minutes.", "A calculation may also rest on runs that weren't added for it."]}}